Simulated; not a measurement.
{"formula": "Ba2MnF6", "space_group": "I4/mmm", "property": "Bader charges", "method": {"name": "r²SCAN+U (U = 1.7 eV on Mn), with Bader's analysis of the density", "program": "our DFT code", "known_error": "In our tests on over 100 crystals, our DFT code's and VASP's mean charges of an element differed by 0.01 e in the median, and by about 0.3 e at most, in perchlorates, where our DFT code's match a calculation with all the electrons."}, "notes": ["A Bader charge is not an oxidation state: in a salt it's usually smaller, and in an alloy it also counts how the atoms share the space.", "Our own script averages the atoms' charges, and gives any maximum of the density on a bond between two like atoms of a non-metal or metalloid to those atoms.", "The remaining notes are on the crystal's structure and ground state.", "In our tests on five chlorides and bromides, the gap in r²SCAN with a U was up to 1.5 eV too narrow. We have tested no fluoride, whose gap may be several eV too narrow.", "r²SCAN+U can choose the wrong magnetic order, or give one to a crystal that really has none."], "caution": "The crystal's structure or ground state is in some doubt; see the notes after the results.", "values": {"mean_charges_e": {"Ba": 1.73, "Mn": 1.62, "F": -0.85}, "mean_basin_volumes_Å3": {"Ba": 23.9, "Mn": 9.3, "F": 14.2}}, "structure": {"cell": {"a": 4.195, "c": 16.146}, "sites": [["Ba", "4e", 0, 0, 0.3456], ["Mn", "2a", 0, 0, 0], ["F", "4c", 0, 0.5, 0], ["F", "4d", 0, 0.5, 0.25], ["F", "4e", 0, 0, 0.1268]], "relaxed_in": "r²SCAN+U (U = 1.7 eV on Mn)", "starting_structure": "a calculated one from the Alexandria database"}, "ground_state": {"method": "r²SCAN+U", "program": "our DFT code", "energy_above_hull_meV_per_atom": 23, "magnetic_order": "antiferromagnetic"}, "notes_on_the_results": {"notes": ["The remaining notes are on the crystal's structure and ground state.", "Another structure of this formula, one from Alexandria in space group P-3m1, lies 11 meV per atom below the crystal."]}, "run_times": {"this_property": ["Our DFT code, r²SCAN+U single point with Bader charges (18 atoms, 160 k-points, spin-polarised): 22 s on 16 vCPUs (AMD EPYC)."]}}